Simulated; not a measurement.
{"material": "amorphous Si₇₅B₁₆Zr₉ oxynitride with 25% N", "family": "silicate glasses and oxynitrides", "design": {"base": "Si", "second": "B", "second_percent": 16, "third": "Zr", "third_percent": 9, "fourth": null, "fourth_percent": 0, "nitrogen": 25}, "nominal_atomic_percent": {"B": 5.91, "N": 15.76, "O": 47.29, "Si": 27.71, "Zr": 3.33}, "method": "One cell of this glass, which learned potentials quenched from the melt and DFT then relaxed. One cell's values scatter about the glass's. Springs kept the hot anions from pairing. So fast a quench leaves more disorder than a real glass has, and the composition may really crystallise or unmix. VASP then calculated the cells in r²SCAN+rVV10 at one k-point, without spin. A cell counts as relaxed if no force is over 0.15 eV/Å. A learned potential proposes how the ions follow a strain or a field, and directions in which it slides are pinned. That can leave one cell's modulus a fifth too high. The moduli are Voigt's averages, an upper bound. Neighbours are counted within 1.32 times the cation's usual distance to its three nearest anions, and their means are over the cations. The mean bond length averages each kind of bond's median. The formation energy is from the elements' crystals and molecules, whose runs had their own cutoff and k-meshes, with no correction. The electrons' responses are plain r²SCAN's. The spectrum is of independent electrons on a finer mesh, with the empty bands raised by HSE06's shift. Tauc's line is fitted where α is 30,000 to 200,000 per cm, and no gap is given where it ends well below the cells' lowest transitions. The index is at 633 nm, from ε∞ in a finite field, with that spectrum's dispersion.", "check_against_measurements": {"summary": "Against measurements on dense films and bulk glasses of oxides and oxynitrides, this method's mean error, and its root-mean-square error in a change, were: density 1% low and 5% (45 cases); Young's modulus 18% low and 21% (29 cases); index 1% high and 3% (34 cases); dielectric constant κ 3% low and 37% (76 cases); Tauc gap 13% low and 23% (31 cases, and 1 with no value). Over amorphous materials of all sorts, they were 1% high and 2% for 50 bond lengths, and 1% high and 13% for 53 coordination numbers. No formation energy or thermal conductivity was compared.", "properties": {"density": {"bar": "met", "least_change_taken_as_resolved": "12%"}, "Young's modulus": {"bar": "missed, with an error in a change of 21% (23% among films), against a bar of 11% and 64% for predicting no change", "least_change_taken_as_resolved": "26%"}, "refractive index": {"bar": "missed, with an error in a change of 4.1% among films, against a bar of 3.5% and 19% for predicting no change", "least_change_taken_as_resolved": "7%"}, "dielectric constant κ": {"bar": "missed, with an error in a change of 37% (45% among films), against a bar of 15% and 90% for predicting no change", "least_change_taken_as_resolved": "45%"}, "Tauc gap": {"bar": "missed, with an error in a change of 23%, against a bar of 9% and 39% for predicting no change", "least_change_taken_as_resolved": "26%"}, "mean bond length": {"bar": "missed, with an error in a change of 2.7% among films, against a bar of 2% and 22% for predicting no change", "least_change_taken_as_resolved": "4%"}, "mean coordination number": {"bar": "missed, with an error in a change of 13% (15% among films), against a bar of 10% and 69% for predicting no change", "least_change_taken_as_resolved": "17%"}}}, "caution": "Some of these results are doubtful; see the notes after them.", "atoms_in_the_cell": {"B": 6, "N": 16, "O": 49, "Si": 28, "Zr": 4}, "density_g_per_cm3": 2.65, "youngs_modulus_gpa": 88.652, "mean_coordination": 3.947, "mean_bond_length_angstrom": 1.681, "formation_energy_ev_per_atom": -2.406, "static_dielectric_constant": 5.558, "refractive_index": 1.668, "bulk_modulus_gpa": 51.341, "shear_modulus_gpa": 36.566, "electronic_dielectric_constant": 2.722, "hse06_gap_between_levels_at_gamma_ev": 4.43, "failures": [], "structure_from_the_learned_potential": {"cubic_cell_side_angstrom": 11.178, "positions_angstrom": {"B": [[3.297, 1.061, 9.895], [6.632, 9.443, 10.347], [5.086, 10.457, 9.735], [7.054, 2.741, 6.7], [5.633, 8.359, 6.216], [3.646, 10.918, 7.851]], "N": [[1.78, 4.795, 10.575], [10.975, 3.111, 9.447], [3.324, 3.587, 1.49], [2.564, 2.223, 10.334], [8.81, 1.041, 9.625], [8.334, 3.937, 10.263], [10.264, 5.904, 10.361], [3.052, 3.724, 7.256], [6.692, 10.769, 9.623], [6.891, 2.117, 7.989], [3.592, 0.924, 2.273], [2.961, 0.796, 8.491], [7.668, 9.045, 0.048], [4.29, 0.3, 10.593], [10.898, 8.263, 8.787], [2.692, 2.925, 4.317]], "O": [[1.637, 9.637, 9.101], [3.435, 6.314, 9.005], [8.999, 8.676, 6.519], [5.817, 7.539, 1.779], [0.319, 3.27, 5.188], [8.538, 10.159, 4.492], [10.374, 2.947, 3.065], [6.491, 9.24, 5.897], [1.424, 1.126, 5.986], [1.571, 7.522, 4.405], [5.109, 2.876, 3.359], [4.66, 10.254, 8.4], [1.134, 7.468, 1.913], [5.312, 9.137, 10.359], [0.414, 5.611, 8.353], [9.57, 4.891, 4.5], [1.724, 10.091, 1.864], [8.032, 6.386, 5.681], [6.117, 2.542, 5.714], [0.82, 5.227, 3.327], [4.504, 4.628, 5.26], [4.823, 7.443, 6.448], [5.999, 5.11, 7.899], [2.14, 5.492, 5.707], [3.834, 6.48, 0.348], [10.773, 6.808, 5.954], [10.625, 9.171, 2.987], [9.731, 4.56, 1.306], [8.063, 3.699, 6.426], [0.776, 2.981, 1.106], [5.496, 5.008, 1.7], [1.691, 7.489, 10.545], [11.159, 9.196, 0.282], [1.081, 1.114, 3.34], [1.817, 7.712, 7.056], [8.973, 10.837, 1.995], [6.932, 4.569, 4.216], [5.024, 4.137, 10.402], [9.579, 2.046, 0.558], [3.31, 10.451, 6.598], [7.916, 6.377, 0.61], [9.072, 6.482, 7.95], [8.188, 8.3, 2.573], [5.56, 2.312, 0.863], [6.235, 0.004, 1.311], [0.71, 9.934, 6.535], [2.388, 10.42, 4.315], [3.404, 6.388, 2.847], [7.998, 11.037, 7.079]], "Si": [[1.787, 6.585, 3.09], [9.471, 2.53, 10.081], [5.678, 3.65, 4.616], [4.879, 0.789, 0.968], [10.401, 3.092, 1.472], [1.268, 2.055, 4.649], [0.738, 8.691, 10.13], [3.593, 2.576, 2.862], [0.539, 8.976, 1.812], [1.947, 10.739, 5.83], [7.588, 0.612, 8.528], [1.225, 6.845, 5.826], [2.963, 4.042, 5.602], [10.39, 6.653, 8.857], [7.37, 7.823, 1.224], [8.056, 9.862, 5.996], [8.95, 5.258, 0.052], [10.888, 4.194, 3.967], [2.255, 0.024, 2.883], [4.649, 6.411, 1.722], [9.242, 7.101, 6.47], [2.122, 3.356, 0.3], [9.043, 9.62, 3.015], [0.256, 4.725, 9.76], [0.966, 8.917, 7.776], [2.698, 6.253, 10.433], [4.9, 3.792, 0.795], [8.15, 4.829, 5.232]], "Zr": [[1.838, 2.482, 8.414], [6.579, 3.781, 9.223], [8.001, 0.011, 0.306], [4.205, 5.622, 7.429]]}}, "structure_relaxed_by_dft": {"cubic_cell_side_angstrom": 11.17, "positions_angstrom": {"B": [[3.301, 1.054, 9.885], [6.632, 9.426, 10.346], [5.09, 10.439, 9.731], [7.038, 2.741, 6.696], [5.598, 8.412, 6.207], [3.644, 10.895, 7.843]], "N": [[1.778, 4.804, 10.579], [10.971, 3.113, 9.453], [3.323, 3.582, 1.485], [2.569, 2.226, 10.31], [8.804, 1.048, 9.618], [8.327, 3.929, 10.271], [10.249, 5.898, 10.348], [3.048, 3.722, 7.258], [6.694, 10.761, 9.624], [6.886, 2.129, 7.993], [3.589, 0.92, 2.264], [2.965, 0.795, 8.477], [7.666, 9.035, 0.06], [4.285, 0.285, 10.587], [10.884, 8.254, 8.777], [2.686, 2.924, 4.309]], "O": [[1.613, 9.661, 9.085], [3.445, 6.301, 9.002], [8.955, 8.674, 6.55], [5.818, 7.54, 1.786], [0.323, 3.257, 5.194], [8.55, 10.149, 4.499], [10.363, 2.935, 3.074], [6.466, 9.291, 5.898], [1.436, 1.111, 5.971], [1.58, 7.517, 4.404], [5.107, 2.866, 3.346], [4.665, 10.238, 8.389], [1.138, 7.448, 1.907], [5.31, 9.116, 10.365], [0.417, 5.608, 8.343], [9.572, 4.889, 4.513], [1.728, 10.07, 1.846], [8.015, 6.397, 5.657], [6.109, 2.531, 5.706], [0.831, 5.212, 3.332], [4.506, 4.619, 5.253], [4.804, 7.475, 6.414], [5.991, 5.124, 7.881], [2.138, 5.49, 5.714], [3.828, 6.476, 0.362], [10.762, 6.828, 5.962], [10.628, 9.157, 2.99], [9.736, 4.55, 1.307], [8.042, 3.712, 6.431], [0.782, 2.963, 1.106], [5.501, 5.002, 1.699], [1.699, 7.499, 10.521], [11.139, 9.182, 0.279], [1.082, 1.105, 3.327], [1.821, 7.71, 7.061], [8.977, 10.828, 2.001], [6.936, 4.55, 4.2], [5.015, 4.149, 10.395], [9.572, 2.036, 0.566], [3.288, 10.411, 6.6], [7.913, 6.372, 0.622], [9.056, 6.458, 7.935], [8.188, 8.289, 2.588], [5.555, 2.302, 0.845], [6.24, 11.167, 1.319], [0.689, 9.912, 6.503], [2.39, 10.396, 4.296], [3.414, 6.38, 2.861], [8.008, 11.062, 7.073]], "Si": [[1.793, 6.573, 3.093], [9.462, 2.534, 10.079], [5.677, 3.639, 4.604], [4.878, 0.775, 0.963], [10.4, 3.08, 1.48], [1.269, 2.045, 4.639], [0.731, 8.692, 10.113], [3.587, 2.57, 2.857], [0.543, 8.955, 1.805], [1.941, 10.71, 5.809], [7.574, 0.622, 8.529], [1.224, 6.848, 5.827], [2.959, 4.036, 5.601], [10.373, 6.645, 8.845], [7.372, 7.817, 1.235], [8.044, 9.874, 6.002], [8.946, 5.254, 0.06], [10.884, 4.186, 3.974], [2.257, 0.013, 2.867], [4.653, 6.406, 1.731], [9.222, 7.103, 6.463], [2.123, 3.354, 0.296], [9.047, 9.608, 3.025], [0.259, 4.728, 9.754], [0.951, 8.917, 7.763], [2.701, 6.257, 10.428], [4.9, 3.786, 0.795], [8.141, 4.835, 5.226]], "Zr": [[1.84, 2.468, 8.398], [6.574, 3.798, 9.211], [8.009, 0.017, 0.318], [4.2, 5.654, 7.402]]}}, "notes_on_the_results": {"known_limit": "Over the 6 cells of amorphous Si₇₅B₁₆Zr₉ oxynitride with 25% N, 3 of the 36 B atoms have only two neighbours. The learned potential's fast quench often leaves such atoms, so boron's coordination here, and the properties that depend on it, needn't be a real glass's."}, "run_times": ["melt and quench on the learned potential PET-MAD-S 1.6 (with VASP's single points, to correct its pressure), 6 runs (100 to 103 atoms): 4,434 to 6,835 s each on 4 vCPUs (AMD EPYC).", "r²SCAN+rVV10 relaxation in VASP, 6 runs (100 to 103 atoms): 289 to 398 s each on 16 vCPUs (AMD EPYC).", "r²SCAN response to a field in VASP, 4 runs (100 to 103 atoms): 878 to 1,930 s each on 16 vCPUs (AMD EPYC, Intel Xeon).", "r²SCAN+rVV10 force constants in VASP, 4 runs (100 to 103 atoms): 470 to 841 s each on 16 vCPUs (AMD EPYC, Intel Xeon).", "r²SCAN+rVV10 elastic constants in VASP, 5 runs (100 to 103 atoms): 698 to 1,059 s each on 16 vCPUs (AMD EPYC, Intel Xeon).", "HSE06 levels in VASP, 4 runs (100 to 103 atoms): 146 to 189 s each on 16 vCPUs (AMD EPYC, Intel Xeon).", "r²SCAN optical spectrum in VASP, 4 runs (100 to 103 atoms): 426 to 662 s each on 16 vCPUs (AMD EPYC, Intel Xeon).", "r²SCAN response to a field in VASP (again, by damped steps, as the Born charges had missed their sum rule) (100 atoms): 1,940 s on 16 vCPUs (AMD EPYC).", "r²SCAN+rVV10 elastic constants in VASP, with no result: 684 s on 16 vCPUs (Intel Xeon)."]}